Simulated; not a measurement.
{"step": "MoH2Cp2* → MoH2(cyclo[CCHCHCHCH])(Cp)* + H*", "covered_by": "H*, 18 in the cell, or 10.8 a nm²", "abbreviations": {"Cp": "cyclopentadienyl, C5H5"}, "face": "Mo(321)", "about": "Part of a network of reactions for the thermal atomic layer deposition of Mo on itself. The slab was cut from the crystal at rev-vdW-DF2's lattice (a = 3.149 Å), and is 8.2 Å thick, with its lowest 45% of atoms held. It has narrow (110) terraces, between close-packed steps. In rev-vdW-DF2's tests of this slab with Cl, CO and an adatom, a finer k-mesh than the energies' moved an energy of adsorption by up to 0.02 eV (0.9%), a wider cell (where the site was the same) by 0.010 eV (0.5%), and more held layers by 0.007 eV (0.4%), where the percentages are of those energies' mean size.", "method": "Plane-wave PAW DFT in our DFT code. rev-vdW-DF2 made the structures and vibrations, from starts that learned potentials proposed, and r²SCAN+rVV10, optB88-vdW and RPBE are single points on those structures. optB88-vdW is close kin to rev-vdW-DF2, so their agreement shows little. RPBE has no dispersion, so it binds large fragments too weakly, to the slab and to each other. A star marks what is adsorbed. Energies are electronic, with no zero-point energy unless they say so. PET-MAD ran with D3 dispersion. The slab is Mo99, with its lowest 45 atoms held, in a cell of 1.67 nm² by 25 Å, with a dipole correction. Its k-mesh is 2×2 shifted for structures and 2×2 shifted for energies, which are extrapolated from a Gaussian smearing of 0.2 eV. Each energy had a search for lower electronic states. rev-vdW-DF2's also tested for a magnet, and the other methods have spin only where it found one. In a bond or a structure the slab's atoms are marked (s) and the layer's (l), and z is from the slab's highest atom under the layer alone. Atoms count as bonded within 1.22 times the sum of their covalent radii plus 0.1 Å, and hollows of different stacking aren't told apart. Wavenumbers are with the slab held still, so by the reduced mass the stretch of a bond to one of its atoms is too low, by up to about half where that atom is much the lighter. The layer is held still too, so the stretch of a heavy atom's bond to one of its light atoms can be several times too low. The layer's copies are spectators, and whatever the equation names is added to them. Every structure has that same count, which stay whole on the slab but are arranged anew, and its energy is taken against the layer alone, as its own search arranged it, which needn't be the lowest way. What is added can squeeze the spectators into the rest of a small cell, which can cost more than on a wide face at this coverage. Only a metal atom that is added, bare or in a complex, may bond to spectators, and not if one of its ligands is their like. Any other bond to one counts as another species, and so as another step. Whether such a layer would form, or last at a process's temperature, isn't tested here. Each reactant and product is at its lowest found, in a cell of its own with the whole layer. But MoH2Cp2* was sought by landing the free molecule, so a lower form may lie behind a barrier. A path may pass through such a form, and the values still count from the given one.", "the_layer_alone_in_rev-vdW-DF2": {"copies_by_their_bonds": {"H to 2 Mo": 9, "H to 3 Mo": 9}}, "search": "The learned potential PET-MAD began 18 scans and 40 guesses with the bonds half made, tried tops in 80 further arrangements of the spectators, and refined the lowest. DFT tried 3 of its lowest paths, and a lower one may exist. Moves between sites, of the spectators too, are taken to be faster than the step.", "known_errors": ["Against 15 barriers of small molecules on Ru, Rh, Ir and NiAl, derived from measurements (three are those of functionals that match molecular beams, one of them RPBE), the mean absolute error was 0.41 eV (46% of the mean size) in rev-vdW-DF2, 0.50 (55%) in r²SCAN+rVV10, 0.35 (39%) in optB88-vdW and 0.16 (18%) in RPBE. On average rev-vdW-DF2 put the 7 from the gas 0.56 eV (77%) too low, the 5 splittings on the surface 0.29 eV (31%) too low and the 3 recombinations 0.28 eV (22%) too high. In rev-vdW-DF2, 29 differences between them of over 0.2 eV (0.87 on average) were 58% off, and 86% had the right sign. So rev-vdW-DF2 missed our pass mark (0.2 eV and 25%, with differences under 50% off and 85% right in sign). RPBE met it. Trends between faces are barely tested. No measured case had a halogen, a precursor or a large ligand, or was on Mo or a silicide.", "In all 26 whole reactions that were checked against tabulated enthalpies (of metal halides, carbonyls and RuO₄), all four methods put the way from the gaseous precursor to the film too far uphill, by a mean 1.6 to 1.9 eV a molecule (47% to 57% of the mean size). Their spread doesn't show this error, and how it's shared among the steps is unknown.", "That check is of clean faces. Among spectators only two values were checked, water's binding among O on Ru and CO's barrier to burning among O on Rh (with 0.44 of a layer, against the measured 0.5), and the mean absolute error was 0.18 eV (20% of the mean size) in rev-vdW-DF2, 0.33 (37%) in r²SCAN+rVV10, 0.18 (21%) in optB88-vdW and 0.27 (30%) in RPBE. These are too few for a pass.", "A lower arrangement may exist. A fragment that is no step's reactant has seldom had such a start.", "Of 161 random states and tops on covered faces, a search twice as long from another seed found one lower by over 0.1 eV for 29 (18%), by 1.12 eV at most, and only a higher one for 25. It found one for 1 of the 2 that had none.", "In 14 random cases with no spin in the narrower cells, VASP's r²SCAN+rVV10 gave the saddles' heights over their two ends within 0.008 eV of this program's on average (1.0% of their mean size), and 0.04 eV at worst."], "outcome": "The top is a saddle that was converged on DFT's forces, with a negative curvature along its mode. DFT relaxations from its two sides gave the structures before and after it. Those could stop at 0.05 eV/Å, so either may be a shelf and no true minimum.", "top_above_the_reactants_eV": {"covered": {"rev-vdW-DF2": 0.36, "r²SCAN+rVV10": 0.4, "optB88-vdW": 0.45, "RPBE": 0.53, "range": "0.17 eV, 39% of their mean size (0.09 eV without RPBE)"}, "clean": {"rev-vdW-DF2": 0.39, "r²SCAN+rVV10": 0.44, "optB88-vdW": 0.57, "RPBE": 0.81}}, "top_above_the_free_molecule_eV": {"covered": {"rev-vdW-DF2": -2.77, "r²SCAN+rVV10": -3.13, "optB88-vdW": -2.21, "RPBE": 0.2, "range": "3.33 eV, 160% of their mean size (0.92 eV without RPBE)", "signs": "differ, but only by RPBE's"}, "clean": {"rev-vdW-DF2": -4.17, "r²SCAN+rVV10": -4.63, "optB88-vdW": -3.74, "RPBE": -1.39}}, "rise_of_the_top_from_the_clean_face_eV": {"rev-vdW-DF2": 1.4, "r²SCAN+rVV10": 1.5, "optB88-vdW": 1.53, "RPBE": 1.59, "range": "0.19 eV, 13% of their mean size (0.13 eV without RPBE)", "signs": "agree"}, "entrance": "PET-MAD pressed the molecule through the layer onto the slab and lifted it off in several ways, and DFT relaxed only the highest point of the lowest one or two, with the height of its centre held and springs that keep its bonds from stretching far, which can raise it. A point whose layer then moved by over 0.8 Å is passed over, so the easiest way in may be lower. It lay 3.5 Å from the slab, and at -0.61 eV against the free molecule in rev-vdW-DF2. So no clear barrier over the gas was seen, but the potential may hide one further in.", "rates": {"about": "By transition-state theory, at kT/h over the highest in free energy of the top and the two sides, with no tunnelling, diffusion or count of equivalent paths. Where two fragments meet, a constant is per site, and is to be multiplied by both coverages. The adsorbate's atoms vibrate harmonically on a rigid slab, with imaginary modes and those under 50 cm⁻¹ raised to that, which understates the entropy of what is loosely bound. They leave out the layer's own vibrations and the entropy of its arrangements. The products apart have no energy here, so no rise to them is counted.", "°C": [200, 300, 400], "forward": {"rev-vdW-DF2_zero_point_change_to_the_top_eV": -0.2, "rev-vdW-DF2_prefactor_over_the_top_at_300_°C_per_s": "1.9e+12", "log10_rate_constant_per_s": {"rev-vdW-DF2": [10.4, 10.8, 11.1], "r²SCAN+rVV10": [10.1, 10.5, 10.8], "optB88-vdW": [9.6, 10.1, 10.5], "RPBE": [8.7, 9.4, 9.8], "range": [1.7, 1.4, 1.3], "range_without_RPBE": [0.8, 0.7, 0.6]}}, "from_the_gas": {"about": "Of an ideal gas that is trapped at every collision, and then either leaves or takes this step, on 15 sites a nm². It assumes a free way to where the path begins, which may be a ready hole in the layer, so the real chance may be orders of magnitude lower.", "collisions_per_site_and_s_at_10_Pa": [5300.0, 4900.0, 4500.0], "log10_chance_per_collision_if_the_way_in_is_free": {"rev-vdW-DF2": [0.0, 0.0, 0.0], "r²SCAN+rVV10": [0.0, 0.0, 0.0], "optB88-vdW": [0.0, 0.0, 0.0], "RPBE": [-5.2, -5.2, -5.2], "range": [5.2, 5.2, 5.2], "range_without_RPBE": [0.0, 0.0, 0.0]}}}, "in_rev-vdW-DF2": {"apart": {"MoH2Cp2*": "Mo to 6 Mo; C to 1 Mo (×2); C to 2 Mo (×2); C to 3 Mo; H to 1 Mo (×2)", "H*": "H to 2 Mo"}, "along_the_path": {"before": {"eV_against_the_top_on_the_structures_mesh": -0.27, "parting_C16–H17_Å": 1.14, "bonded": "Mo to 6 Mo; C to 1 Mo (×3); C to 2 Mo (×3); C to 3 Mo; H to 1 Mo (×2)"}, "top": {"eV_against_the_top_on_the_structures_mesh": 0.0, "parting_C16–H17_Å": 1.6, "bonded": "Mo to 6 Mo; C to 1 Mo (×3); C to 3 Mo (×2); C to 2 Mo (×2); H to 1 Mo (×3)"}, "after": {"eV_against_the_top_on_the_structures_mesh": -0.19, "parting_C16–H17_Å": 2.33, "bonded": "Mo to 6 Mo; C to 1 Mo (×3); C to 3 Mo (×2); C to 2 Mo (×2); H to 1 Mo (×3)"}}, "at_the_top": {"bonds_to_the_slab_Å": {"Mo1–Mo(s)": [2.73, 2.89, 2.92, 3.11, 3.19, 3.2], "C2–Mo(s)": [2.17], "C4–Mo(s)": [2.41, 2.65, 2.67], "C6–Mo(s)": [2.15], "C8–Mo(s)": [2.36, 2.44], "C10–Mo(s)": [2.56, 2.56, 2.68], "C16–Mo(s)": [2.26, 2.37], "H17–Mo(s)": [1.77], "C18–Mo(s)": [2.47], "H22–Mo(s)": [1.86], "H23–Mo(s)": [1.92]}, "own_bonds_Å": {"C2–C4": 1.46, "Mo1–C6": 2.58, "C4–C6": 1.51, "C6–C8": 1.51, "C2–C10": 1.47, "C8–C10": 1.5, "Mo1–C12": 2.33, "Mo1–C14": 2.36, "C12–C14": 1.43, "Mo1–C16": 2.54, "C14–C16": 1.46, "Mo1–C18": 2.4, "C16–C18": 1.47, "Mo1–C20": 2.3, "C12–C20": 1.42, "C18–C20": 1.44, "Mo1–H22": 1.84, "Mo1–H23": 1.83}, "bader_charge_e": -1.75, "bader_charges_e": {"Mo1": 0.9, "C2": -0.2, "C4": -0.27, "C6": -0.31, "C8": -0.28, "C10": -0.27, "C12": -0.12, "C14": -0.12, "C16": -0.34, "C18": -0.22, "C20": -0.14}, "work_function_eV": {"the_layer_alone": 5.09, "with_it": 3.99}, "wavenumbers_cm-1": "732i 97 110 117 132 162 169 207 217 228 241 276 300 324 351 398 486 549 556 569 622 635 649 666 685 707 757 769 772 787 800 810 840 862 870 881 894 925 940 968 985 1001 1002 1040 1064 1072 1103 1133 1176 1176 1204 1247 1262 1273 1304 1329 1355 1367 1388 1638 2794 2938 2992 3048 3061 3088 3107 3125 3142", "to_the_nearest_spectators_Å": ["H23–H(l) 2.14", "H19–H(l) 2.28", "H17–H(l) 2.37"], "structure_Å": "Mo1 0.00 0.00 1.05; C2 -4.44 1.79 2.03; H3 -4.95 2.42 2.75; C4 -3.02 1.87 1.71; H5 -2.38 2.62 2.20; C6 -2.50 0.47 1.54; H7 -1.84 0.08 2.35; C8 -3.72 -0.36 1.24; H9 -3.68 -1.41 1.53; C10 -4.92 0.48 1.59; H11 -5.78 0.03 2.10; C12 0.81 0.91 3.03; H13 0.25 1.68 3.58; C14 1.81 1.15 2.04; H15 2.11 2.14 1.71; C16 2.47 -0.08 1.64; H17 4.02 -0.29 1.98; C18 1.69 -1.10 2.35; H19 1.96 -2.16 2.42; C20 0.69 -0.49 3.19; H21 0.06 -1.03 3.90; H22 -0.45 1.78 0.98; H23 -0.82 -1.62 1.32; Mo(s) -0.63 -0.83 -1.64; Mo(s) 1.75 0.49 -1.56; Mo(s) -2.53 0.69 -0.61; Mo(s) -0.29 2.21 -0.83; Mo(s) 1.89 -1.63 -0.06; Mo(s) -0.52 -2.98 -0.01; Mo(s) -4.58 2.43 -0.04; Mo(s) -2.20 3.74 -0.01; Mo(s) -4.93 -0.49 -0.78; Mo(s) -6.99 1.04 -0.01; Mo(s) 4.22 -0.27 0.22; H(l) -2.39 -2.62 0.25; H(l) 1.20 -3.40 0.66; H(l) 5.99 -0.68 0.73"}}, "doubts": ["Some of these results are doubtful; see the notes after them."], "notes_on_the_results": {"doubts": ["MoH2Cp2* has a ring that lies on the surface, and holds its Mo by only one carbon, so it's well on the way to splitting.", "MoH2Cp2* on the clean face has a ring that lies on the slab, and holds its Mo by only one carbon, so it's well on the way to splitting.", "On PET-MAD 18 of 112 starts of MoH2Cp2* on the clean face broke up, so it may split as it lands. Its state is only the lowest that stayed whole."]}, "run_times": ["a search for a fragment's layers with the learned potential PET-MAD (139 atoms): 1,909 s on 16 vCPUs (AMD EPYC).", "anneals by molecular dynamics, and relaxations with a learned potential, and not DFT (117 atoms): 124 s on one shared H100.", "relaxations with a learned potential, and not DFT (117 atoms): 2 s on one shared H100.", "rev-vdW-DF2 relaxation of a slab in our DFT code, 4 runs (117 atoms): 101 to 269 s each on 16 vCPUs (AMD EPYC, Intel Xeon).", "rev-vdW-DF2 single point on a slab in our DFT code, with a search for lower electronic states, 4 runs (117 to 140 atoms): 66 to 705 s each on 16 vCPUs (AMD EPYC).", "a search for a fragment's poses with the learned potential PET-MAD (122 atoms): 1,407 s on 16 vCPUs (AMD EPYC).", "a search for a step's saddles with the learned potential PET-MAD, 2 runs (122 to 140 atoms): 1,112 to 1,852 s each on 16 vCPUs (AMD EPYC).", "a search for a fragment's poses among spectators with the learned potential PET-MAD (140 atoms): 1,611 s on 16 vCPUs (Intel Xeon).", "rev-vdW-DF2 search for a saddle and its ends in our DFT code, with the learned potential PET-MAD choosing the steps (140 atoms): 3,078 s on 16 vCPUs (Intel Xeon).", "r²SCAN+rVV10 single point on a slab in our DFT code, with a search for lower electronic states, 2 runs (117 to 140 atoms): 314 to 665 s each on 16 vCPUs (AMD EPYC, Intel Xeon).", "optB88-vdW single point on a slab in our DFT code, with a search for lower electronic states, 2 runs (117 to 140 atoms): 61 to 72 s each on 16 vCPUs (AMD EPYC).", "RPBE single point on a slab in our DFT code, with a search for lower electronic states, 2 runs (117 to 140 atoms): 67 to 104 s each on 16 vCPUs (AMD EPYC, Intel Xeon).", "rev-vdW-DF2 force constants of an adsorbate by finite differences in our DFT code, 4 runs (140 atoms): 1,093 to 1,790 s each on 16 vCPUs (AMD EPYC, Intel Xeon)."]}